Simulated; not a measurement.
{"formula": "Fr2Sr2BiSb", "space_group": "P4mm", "property": "electric field gradients and quadrupole couplings", "method": {"name": "r²SCAN+rVV10", "program": "dft", "known_error": "In our tests on 74 crystals, 83 quadrupole couplings of various elements lay typically 10% from the measured ones, and within 25% four times in five, though small ones can be far off."}, "notes": ["The gradients are for atoms at rest. Vzz is the tensor's principal value of largest size. A coupling is the size of eQVzz/h, for the isotope's tabulated quadrupole moment Q (Stone, IAEA, INDC(NDS)-0833, 2021, and for Bi arXiv:2503.19488). A site's number counts its element's sites in the structure's order. The gradients are calculated with harder PAW data than usual, which can change the gradients at elements other than Bi by about a tenth.", "Spin–orbit coupling is left out, which can move the gradients at and beside Bi and Sb. In our tests it moved some heavy elements' by next to nothing, and Bi's in Bi₂Se₃ by over half.", "The remaining notes are on the crystal's structure and ground state.", "Nearly all the compounds of Fr from which the hull is built are copies of like elements' compounds, so a missing competing phase is likelier than usual.", "Without spin–orbit coupling, the gap in r²SCAN+rVV10 of a compound of Pb, Bi or Po can be far wider than the real one, as it is in PbTe and Bi₂Te₃.", "With spin–orbit coupling a gap in r²SCAN+rVV10 is usually too narrow, so it needn't be nearer the real one than the gap without."], "values": {"sites": {"Fr1": {"Vzz_1e21_V_per_m2": -0.5, "asymmetry": 0.0}, "Fr2": {"Vzz_1e21_V_per_m2": -1.82, "asymmetry": 0.0}, "Sr": {"Vzz_1e21_V_per_m2": 3.27, "asymmetry": 0.42, "isotope": "87Sr", "quadrupole_coupling_size_MHz": 24.1, "highest_NQR_line_MHz": 3.96}, "Bi": {"Vzz_1e21_V_per_m2": 10.5, "asymmetry": 0.0, "Vzz_axis": "along c", "isotope": "209Bi", "quadrupole_coupling_size_MHz": 107, "highest_NQR_line_MHz": 17.9}, "Sb": {"Vzz_1e21_V_per_m2": 3.98, "asymmetry": 0.0, "isotope": "121Sb", "quadrupole_coupling_size_MHz": 52.2, "highest_NQR_line_MHz": 15.7}}}, "structure": {"cell": {"a": 5.721, "c": 8.979}, "sites": [["Fr", "1a", 0, 0, 0], ["Fr", "1b", 0.5, 0.5, 0.26], ["Sr", "2c", 0.5, 0, 0.6347], ["Bi", "1a", 0, 0, 0.4354], ["Sb", "1b", 0.5, 0.5, 0.8233]], "relaxed_in": "r²SCAN+rVV10", "starting_structure": "a guess, made by putting other elements into another crystal's structure, with its cell estimated from like compounds, by learned potentials and a fit to DFT's volumes"}, "ground_state": {"method": "r²SCAN+rVV10", "program": "dft", "energy_above_hull_meV_per_atom": 1, "magnetic_order": "none"}, "notes_on_the_results": {"notes": ["By Löwdin's projections, Bi's p orbital along the axis of Vzz holds 1.40 electrons, and the two across it 1.44 each on average. These counts move charge from anions to cations, so they compare only between sites with like neighbours, and to about 0.03 electron. In our tests an imbalance of under 0.2 electron followed the gradient poorly."]}, "run_times": {"this_property": ["r²SCAN+rVV10 single point with electric field gradients (6 atoms, 150 k-points, 800 eV cutoff): 78 s on 4 vCPUs (Intel Xeon).", "r²SCAN+rVV10 single point (6 atoms, 150 k-points): 60 s on 4 vCPUs (Intel Xeon).", "Together these used 9.2 vCPU-minutes."]}}